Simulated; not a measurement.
{"formula": "BiGa2CrO6", "space_group": "C2/c", "property": "magnetocrystalline anisotropy and orbital moments", "method": {"name": "r²SCAN with spin–orbit coupling, in the projected form, by second variation", "program": "dft", "known_error": "On insulators with first-row d³ or high-spin d⁵ ions in our tests, it missed the measured anisotropy by up to 0.35 meV per magnetic atom. On eight of those in the DFT code, second variation missed by up to 0.13 meV, which was half of that crystal's measured value, and gave the wrong sign for one with a tiny anisotropy. r²SCAN has no unique form for spins that can tilt. On 60 random magnets with small cells, in the DFT code but with older PAW data and coarser k-meshes, the spin–orbit part in its multicollinear form, which we trust less, differed from the projected form's by a median of 21%, and had the other sign for 6. In the projected form, second variation came within 10% of self-consistent runs for 56 of the 58 of those that had both."}, "notes": ["Spin–orbit coupling is added to the collinear state by second variation. In r²SCAN the spin moments within atomic spheres are Cr ±2.42 μB. This calculation leaves out the U, so its moments and gap differ from the ground state's. Without spin–orbit coupling, and on a rough k-mesh, the gap is about 2.3 eV.", "With so heavy an element, second variation can be a third off a self-consistent result.", "The anisotropy is for 0 K, and includes the dipolar energy. We haven't tested the orbital moments against measurements.", "The remaining notes are on the crystal's structure and ground state.", "In our tests on oxides, the gap in r²SCAN with a U missed measured ones by 0.5 eV on average, and was about as often too wide as too narrow.", "r²SCAN+U can choose the wrong magnetic order, or give one to a crystal that really has none."], "caution": "Some of these results are doubtful; see the notes after them.", "structure": {"cell": {"a": 9.449, "b": 9.845, "c": 5.391, "beta": 96.79}, "sites": [["Bi", "4e", 0, 0.1133, 0.25], ["Ga", "8f", 0.1855, 0.4068, 0.3105], ["Cr", "4e", 0, 0.7082, 0.25], ["O", "8f", 0.102, 0.2788, 0.0914], ["O", "8f", 0.1254, 0.1439, 0.6371], ["O", "8f", 0.1405, 0.4311, 0.6374]], "relaxed_in": "r²SCAN+U (U = 1 eV on Cr)", "starting_structure": "a calculated one from the Alexandria database"}, "values": {"anisotropy_constant_MJ_per_m3": 0.082, "anisotropy_energy_meV_per_magnetic_atom": 0.063, "easy_axis": "[−0.03 0 1]", "hard_axis": "[1 0 0.29]", "direction_is_clear_of_the_known_error": false, "orbital_moments_μB": {"spins along [−0.03 0 1]": {"Cr": -0.034}, "spins along b": {"Cr": -0.034}}}, "ground_state": {"method": "r²SCAN+U", "program": "dft", "energy_above_hull_meV_per_atom": 99, "magnetic_order": "antiferromagnetic"}, "notes_on_the_results": {"notes": ["In the calculated order, spins are opposed in all of the Cr–Cr pairs at 4.91 Å and in all at 5.22 Å. The real crystal's pattern can be another.", "The easiest direction comes out as [−0.03 0 1]. Spins along b cost 0.063 meV per magnetic atom more, and along [1 0 0.29], the hardest, 0.198. The barrier between the first two is K = 0.082 MJ/m³, to within about 0.007 from the k-points and their smearing. In our tests on insulators semilocal functionals have missed by as much as this K, so which direction is easiest is in some doubt.", "In meV per magnetic atom, the energy along b less that along [−0.03 0 1] is made of +0.054 from spin–orbit coupling in second variation and +0.009 from the dipolar fields between the atoms (without a sample's shape). Half the change in each element's spin–orbit energy is Bi +0.026, Ga +0.002, Cr +0.032, O +0.001. That splits what two elements cause together equally between them, and would add up to the first part if second order were exact.", "Orbital moments are means over a site's atoms, projected on orthogonalised (Löwdin) atomic orbitals, in second variation, and positive where parallel to the atom's spin.", "The dipolar part is summed over the spin density of the run without spin–orbit coupling. It leaves out each atom's field on itself, taking an atom to be all the points that lie nearest to it. With touching spheres as the atoms, it would be +0.007 meV per magnetic atom, in place of +0.009.", "In its projected form, r²SCAN sees the spin density only along the direction that is being tested, so a tilt of the spins away from that direction has no exchange field.", "The finest k-mesh has 384 points, with a smearing of 0.05 eV. The directions are compared by their free energies at that smearing. The PAW data and the cutoff, of 594 eV, are the defaults of the DFT code."]}, "run_times": {"this_property": ["r²SCAN single point (20 atoms, 48 k-points, spin-polarised): 92 s on 4 vCPUs (Intel Xeon).", "NumPy and SciPy, dipolar sum over the spin density: 39 s on 4 vCPUs (Intel Xeon).", "r²SCAN single point with force-theorem magnetic anisotropy, continued from the converged state (20 atoms, 48 k-points, 384-point k-mesh for the non-self-consistent bands, spin-polarised): 18 min on 4 vCPUs (Intel Xeon).", "Together these used 79 vCPU-minutes."]}}